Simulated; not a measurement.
{"formula": "Tb3OsO7", "space_group": "Cmcm", "property": "phonon spectrum", "method": {"name": "harmonic phonons by finite displacements in r²SCAN", "program": "Our DFT code for the forces and phonopy 4.13 for the dynamical matrices, with our own scripts for the force constants, their interpolation and the sums", "known_error": "In our tests of r²SCAN, 11 of 136 crystals with a measured structure had an imaginary mode, and in 7 crystals whose lowest mode was at 20i to 73i cm⁻¹, VASP's lay within 9 cm⁻¹ of it. Those tests had phonopy's usual interpolation, and not this one, which hasn't been tested against measurement. It's least sure for the softest sound waves, which it can make too stiff or too soft, above all in layers, chains or molecules."}, "notes": ["The force constants are from frozen waves at 8 distinct wavevectors, on a superlattice that is at least 12 Å across.", "Its magnetic state has less symmetry than its space group, as has any distortion that comes with it, which can split modes, and where it makes two kinds of one named point, the softer is listed.", "The LO–TO splitting is from Born charges and ε∞ found by perturbation theory in our DFT code with PBEsol+U, on the crystal as relaxed in PBEsol+U, with a U of 2.5 eV on Os, so the longitudinal modes and the highest frequency are less sure than the rest.", "The zone's boundary is listed only where a wave doubles the cell.", "A negative frequency is an imaginary one.", "Wavevectors q are in the reciprocal axes of the conventional cell.", "Our tests of these vibrations against measurement had no crystal with a partly filled 4f shell in the core.", "The values leave out spin–orbit coupling.", "The remaining notes are on the crystal's structure and ground state.", "Tb is calculated as trivalent, with its 4f electrons held in the core, so their moment and levels are left out. Its PAW file is pslibrary's, regenerated with an added f projector that was set by agreement with VASP.", "Tb's filled 4f level can really lie above the anions' bands, and narrow the gap greatly.", "With spin–orbit coupling a gap in r²SCAN is usually too narrow, so it needn't be nearer the real one than the gap without.", "The ground state's values with spin–orbit coupling are our DFT code's without it, plus the changes that VASP finds in r²SCAN, since our DFT code can't add it with our PAW files that hold 4f electrons in the core.", "The magnetic orders were compared without spin–orbit coupling, which is strong on Os, and can change which is lowest.", "r²SCAN can choose the wrong magnetic order, or give one to a crystal that really has none."], "caution": "Some of these results are doubtful; see the notes after them.", "structure": {"cell": {"a": 10.518, "b": 7.318, "c": 7.378}, "sites": [["Tb", "4a", 0, 0, 0], ["Tb", "8g", 0.2268, 0.2943, 0.25], ["Os", "4b", 0, 0.5, 0], ["O", "4c", 0, 0.4207, 0.25], ["O", "8g", 0.1329, 0.023, 0.25], ["O", "16h", 0.1274, 0.308, 0.5358]], "relaxed_in": "r²SCAN", "starting_structure": "a calculated one from the Materials Project"}, "values": {"has_imaginary_modes": true, "most_imaginary_frequency_cm-1": -50, "most_imaginary_at": "q = (1, 0, 0)", "highest_frequency_cm-1": 862, "optical_frequencies_at_gamma_cm-1": [-43, -37, 83, 86, 95, 95, 105, 114, 119, 124, 128, 129, 138, 138, 141, 154, 168, 175, 175, 183, 184, 189, 211, 227, 230, 248, 273, 293, 297, 310, 314, 334, 336, 341, 351, 357, 357, 362, 371, 377, 385, 386, 395, 399, 421, 439, 457, 469, 482, 503, 508, 524, 533, 536, 551, 594, 598, 631, 678, 683, 693, 735, 862], "frequencies_at_zone_boundary_cm-1": {"q = (1, 0, 0)": [-50, -34, 34, 87, 89, 89, 92, 93, 93, 100, 107, 108, 114, 114, 122, 134, 139, 140, 147, 159, 168, 169, 179, 199, 211, 219, 236, 251, 251, 253, 290, 298, 301, 306, 312, 329, 351, 355, 364, 368, 376, 382, 388, 400, 402, 407, 409, 431, 431, 456, 465, 485, 488, 534, 552, 575, 585, 597, 604, 612, 650, 693, 697, 703, 732, 861], "q = (1, 0, 1/2)": [-42, -42, 73, 73, 92, 92, 98, 98, 98, 98, 108, 108, 119, 119, 120, 120, 140, 140, 162, 162, 181, 181, 186, 186, 201, 201, 233, 233, 261, 261, 275, 275, 314, 314, 324, 324, 339, 339, 370, 370, 397, 397, 397, 397, 403, 403, 427, 427, 434, 434, 469, 469, 515, 515, 547, 547, 592, 592, 651, 651, 662, 662, 666, 666, 826, 826], "q = (1/2, 1/2, 0)": [-42, 30, 43, 46, 68, 71, 73, 101, 101, 108, 109, 114, 118, 125, 129, 132, 134, 140, 153, 154, 169, 174, 183, 199, 205, 219, 228, 246, 272, 273, 281, 303, 306, 316, 318, 332, 335, 357, 364, 372, 385, 386, 387, 392, 397, 398, 408, 411, 430, 459, 463, 479, 511, 524, 541, 550, 553, 604, 605, 609, 666, 672, 695, 712, 730, 861], "q = (0, 0, 1/2)": [-37, -37, 65, 65, 72, 72, 94, 94, 110, 110, 117, 117, 123, 123, 139, 139, 152, 152, 153, 153, 166, 166, 182, 182, 184, 184, 249, 249, 272, 272, 295, 295, 317, 317, 326, 326, 354, 354, 354, 354, 376, 376, 386, 386, 403, 403, 415, 415, 456, 456, 475, 475, 513, 513, 530, 530, 561, 561, 580, 580, 664, 664, 699, 699, 830, 830], "q = (1/2, 1/2, 1/2)": [24, 24, 38, 38, 86, 86, 94, 94, 97, 97, 114, 114, 120, 120, 139, 139, 150, 150, 163, 163, 173, 173, 181, 181, 195, 195, 255, 255, 271, 271, 278, 278, 306, 306, 325, 325, 332, 332, 381, 381, 383, 383, 395, 395, 406, 406, 410, 410, 434, 434, 489, 489, 505, 505, 537, 537, 573, 573, 626, 626, 670, 670, 684, 684, 825, 825]}, "dispersion_cm-1": {"(ζ, 0, 0)": {"ζ = 0": [-43, -37, 0, 0, 0, 83, 86, 95, 95, 105, 114, 119, 124, 128, 129, 138, 138, 141, 154, 175, 175, 178, 183, 189, 195, 211, 227, 230, 248, 273, 297, 304, 314, 334, 336, 341, 345, 351, 357, 357, 364, 371, 385, 387, 395, 399, 421, 436, 439, 457, 469, 482, 503, 524, 533, 536, 551, 555, 594, 631, 678, 683, 685, 693, 735, 862], "ζ = 1/2*": [-45, -33, 50, 52, 78, 85, 88, 93, 96, 101, 102, 116, 118, 124, 126, 128, 133, 136, 154, 162, 170, 180, 187, 191, 210, 217, 231, 233, 243, 284, 287, 300, 302, 326, 328, 332, 351, 354, 363, 364, 374, 378, 382, 388, 392, 397, 420, 437, 440, 451, 472, 477, 495, 530, 551, 554, 564, 566, 601, 620, 669, 689, 693, 696, 735, 861], "ζ = 1": [-50, -34, 34, 87, 89, 89, 92, 93, 93, 100, 107, 108, 114, 114, 122, 134, 139, 140, 147, 159, 168, 169, 179, 199, 211, 219, 236, 251, 251, 253, 290, 298, 301, 306, 312, 329, 351, 355, 364, 368, 376, 382, 388, 400, 402, 407, 409, 431, 431, 456, 465, 485, 488, 534, 552, 575, 585, 597, 604, 612, 650, 693, 697, 703, 732, 861]}, "(0, ζ, 0)": {"ζ = 0": [-43, 0, 0, 0, 54, 83, 86, 95, 95, 105, 119, 124, 128, 128, 129, 138, 141, 154, 168, 171, 175, 175, 183, 184, 189, 211, 227, 231, 248, 273, 293, 305, 310, 314, 334, 336, 341, 351, 357, 362, 371, 377, 385, 387, 395, 399, 400, 421, 450, 469, 482, 500, 508, 524, 527, 533, 536, 551, 598, 631, 678, 679, 683, 693, 735, 862], "ζ = 1/2*": [-29, 26, 30, 55, 60, 62, 91, 94, 99, 107, 112, 112, 116, 124, 126, 129, 143, 149, 156, 166, 166, 167, 189, 196, 205, 215, 229, 246, 263, 263, 279, 307, 320, 323, 325, 329, 338, 344, 366, 378, 379, 383, 391, 393, 394, 396, 407, 414, 435, 461, 462, 478, 506, 515, 549, 549, 571, 583, 599, 624, 664, 682, 695, 697, 733, 861], "ζ = 1": [-50, -34, 34, 87, 89, 89, 92, 93, 93, 100, 107, 108, 114, 114, 122, 134, 139, 140, 147, 159, 168, 169, 179, 199, 211, 219, 236, 251, 251, 253, 290, 298, 301, 306, 312, 329, 351, 355, 364, 368, 376, 382, 388, 400, 402, 407, 409, 431, 431, 456, 465, 485, 488, 534, 552, 575, 585, 597, 604, 612, 650, 693, 697, 703, 732, 861]}, "(0, 0, ζ)": {"ζ = 0": [-42, -37, 0, 0, 0, 83, 86, 95, 95, 106, 114, 119, 124, 128, 129, 138, 141, 142, 154, 168, 175, 175, 183, 184, 189, 211, 227, 230, 248, 293, 297, 310, 314, 332, 336, 341, 343, 351, 357, 357, 362, 371, 377, 385, 395, 399, 421, 439, 445, 457, 469, 482, 503, 508, 524, 533, 551, 567, 594, 598, 631, 678, 683, 735, 763, 862], "ζ = 1/4*": [-40, -37, 34, 38, 65, 86, 90, 90, 95, 112, 116, 118, 121, 126, 133, 135, 141, 153, 161, 162, 165, 170, 175, 184, 185, 216, 219, 253, 255, 282, 289, 304, 319, 331, 334, 336, 349, 351, 354, 355, 369, 371, 377, 384, 394, 407, 419, 432, 450, 450, 475, 480, 510, 512, 519, 543, 544, 571, 583, 589, 645, 678, 684, 719, 790, 855], "ζ = 1/2": [-37, -37, 65, 65, 72, 72, 94, 94, 110, 110, 117, 117, 123, 123, 139, 139, 152, 152, 153, 153, 166, 166, 182, 182, 184, 184, 249, 249, 272, 272, 295, 295, 317, 317, 326, 326, 354, 354, 354, 354, 376, 376, 386, 386, 403, 403, 415, 415, 456, 456, 475, 475, 513, 513, 530, 530, 561, 561, 580, 580, 664, 664, 699, 699, 830, 830]}}, "density_of_states": {"bin_width_cm-1": 50, "percent_of_modes": [3, 8, 15, 10, 5, 6, 9, 11, 7, 4, 5, 4, 3, 5, 1, 1, 1, 1], "percent_imaginary": 1.7}, "mean_frequency_cm-1": null, "zero_point_energy_meV_per_atom": null, "vibrational_entropy_J_per_K_mol_atoms": null, "isochoric_heat_capacity_J_per_K_mol_atoms": null}, "ground_state": {"method": "r²SCAN", "program": "our DFT code", "energy_above_hull_meV_per_atom": 0, "magnetic_order_without_4f_moments": "antiferromagnetic"}, "notes_on_the_results": {"notes": ["For the interpolation, each force constant, apart from the dipoles' part, which is summed by Ewald's method, is shared among its pair's periodic images, with weights that fall as the seventh power of their distance, and the shares are then adjusted to meet Born and Huang's conditions of rotational invariance and zero stress. That leaves the modes at the superlattice's own wavevectors as they were calculated.", "There are imaginary modes at 6 of the 8 wavevectors that were calculated. The lowest calculated mode is 50i cm⁻¹ at the zone-boundary point q = (1, 0, 0). It has 92% of its kinetic energy on Tb, and moves the atoms mostly along b. Tb moves furthest. So the crystal would distort at 0 K, unless zero-point motion prevents it. Heat can make such a structure stable, which harmonic phonons can't show.", "The optical frequencies at Γ are without the shift of the longitudinal modes, which takes none above the highest.", "The sums over the modes don't count as values, since they need every mode to be real. With every imaginary mode, which is 1.7% of all, taken as a real one of the same size, the sums over the zone give a mean frequency of 323 cm⁻¹, a zero-point energy of 60.0 meV per atom, and at 298 K an entropy of 23.5 and a heat capacity of 19.8 J/(K·mol of atoms).", "The forces are those of its calculated antiferromagnetic order at 0 K.", "The dispersion's lines are in the reciprocal axes of the conventional cell, and run from Γ up to the wave that doubles the primitive cell. A point with * is interpolated, which is least sure for the lowest branches, and can make a real mode imaginary, or an imaginary one real. At ζ = 0 the longitudinal modes have their shift for that direction. The moments make some equivalent directions unlike. Each line is only one of those, and its indices don't say which.", "The remaining notes are on the crystal's structure and ground state.", "The ground state's band edges weren't searched for again with spin–orbit coupling, so its gap with that may be too wide.", "Without a U, the gap in r²SCAN of a compound with moments on an open d shell can be several times too narrow."]}, "run_times": {"this_property": ["Our DFT code, r²SCAN single point, 176 runs (spin-polarised): from 1.8 min (44 atoms, 64 k-points) to 7.2 min (88 atoms, 32 k-points) on 16 vCPUs (AMD EPYC), summing to 11 h.", "Our DFT code, PBEsol+U single point, 2 runs (44 atoms, spin-polarised): 20 s (24 k-points) and 42 s (72 k-points) on 16 vCPUs (AMD EPYC).", "Our DFT code, PBEsol+U relaxation (44 atoms, 24 k-points, spin-polarised, 6 steps): 94 s on 16 vCPUs (AMD EPYC).", "Our DFT code, PBEsol+U single point with band energies, 3 runs (44 atoms, 72 k-points, spin-polarised): from 42 s (bands at 8 k-points) to 88 s (bands at 74 k-points) on 16 vCPUs (AMD EPYC), summing to 3.2 min.", "Our DFT code, PBEsol+U DFPT permittivity and Born charges with their ground state (44 atoms, 48 k-points, 192-point k-mesh for the field's response in a reduced basis, spin-polarised): 14 min on 32 vCPUs (AMD EPYC).", "phonopy, phonon spectrum and thermal properties from given force constants (22 atoms): 6 s on 4 vCPUs (AMD EPYC).", "phonopy, phonon spectrum and thermal properties from given force constants (22 atoms): 64 s on 1 vCPU (Intel Xeon).", "phonopy, phonon density of states from given force constants (22 atoms): 17 s on 1 vCPU (Intel Xeon).", "phonopy, phonon dispersion from given force constants (22 atoms): 1 s on 1 vCPU (Intel Xeon).", "Together these used 188 vCPU-hours."]}}